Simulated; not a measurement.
{"formula": "Al2SbP", "space_group": "P-4m2", "property": "Mössbauer parameters", "of": {"nucleus": "121Sb"}, "method": {"name": "r²SCAN+rVV10", "program": "dft", "known_error": "In our tests its isomer shifts missed 16 measured ones by 0.5 mm/s on average, and its quadrupole couplings missed 83 measured ones of various elements, three of them Sb's, by 10% in the median."}, "notes": ["The parameters are for atoms at rest. Velocities are for the γ ray of 37.13 keV. The coupling is eQVzz, for the ground level's tabulated quadrupole moment Q of −543 mb (Stone, IAEA, INDC(NDS)-0833, 2021).", "The isomer shift is against InSb, from the density at the nucleus by a straight line that is fitted to the measured shifts of 16 sites. In our tests that line put InSb itself at +0.47 mm/s, and not at zero. How well it ranks similar crystals hasn't been tested.", "Spin–orbit coupling is left out, which can move the gradients at and beside Sb. In our tests it moved some heavy elements' by next to nothing, and Bi's in Bi₂Se₃ by over half.", "The remaining notes are on the crystal's structure and ground state.", "Without spin–orbit coupling, a narrow gap in r²SCAN+rVV10 of a compound of Sb, Te, Hg or Tl can be too wide as well as too narrow.", "With spin–orbit coupling a gap in r²SCAN+rVV10 is usually too narrow, so it needn't be nearer the real one than the gap without."], "values": {"sites": {"Sb": {"isomer_shift_mm_per_s": 1.72, "quadrupole_coupling_mm_per_s": -2.59, "Vzz_1e21_V_per_m2": 5.9, "asymmetry": 0, "Vzz_axis": "along c"}}}, "structure": {"cell": {"a": 4.101, "c": 5.823}, "sites": [["Al", "2g", 0, 0.5, 0.2778], ["Sb", "1a", 0, 0, 0], ["P", "1c", 0.5, 0.5, 0.5]], "relaxed_in": "r²SCAN+rVV10", "starting_structure": "a calculated one from the Alexandria database"}, "ground_state": {"method": "r²SCAN+rVV10", "program": "dft", "energy_above_hull_meV_per_atom": 75, "magnetic_order": "none"}, "notes_on_the_results": {"notes": ["By Löwdin's projections, Sb's valence shell holds 1.38 s and 3.70 p electrons, of which the p orbital along the axis of Vzz holds 1.21 electrons, and the two across it 1.25 each on average. These counts move charge from anions to cations, so they compare only between sites with like neighbours, and to about 0.03 electron. In our tests an imbalance of under 0.2 electron followed the gradient poorly. In a few test crystals an s electron was worth about −19 mm/s of shift, and a p electron +1."]}, "run_times": {"this_property": ["r²SCAN+rVV10 single point with electric field gradients (4 atoms, 392 k-points): 7 s on 4 vCPUs (AMD EPYC).", "r²SCAN+rVV10 single point (4 atoms, 392 k-points): 6 s on 4 vCPUs (AMD EPYC).", "Together these used 52 vCPU-seconds."]}}